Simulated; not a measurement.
{"formula": "K2WO4", "space_group": "C2/m", "property": "relaxed structure and ground state", "method": {"name": "AM05", "program": "VASP 6.6.1", "in_general": "The crystal is relaxed with density functional theory in VASP, a plane-wave PAW code, using AM05, a GGA functional, with spin. DFT starts from a learned potential's guess (PET-MAD or PET-OMat) where that lies near the starting structure, and from the starting structure too where the guess goes far. A few collinear magnetic orders are tried wherever a moment survives, and the relaxation keeps the starting symmetry unless such an order lowers it. All this is at 0 K, for perfectly ordered crystals, without zero-point energy, spin–orbit coupling, a Hubbard U or long-range dispersion forces. VASP gives the energies, forces and stresses, and our own optimiser moves the atoms and the cell, with the stress corrected for the finite cutoff."}, "values": {"volume_Å3_per_atom": 18.9, "density_g_per_cm3": 4.09, "band_gap_eV": 4.68, "least_direct_gap_eV": 4.85, "magnetic_order": "none"}, "structure": {"cell": {"a": 12.468, "b": 6.209, "c": 7.62, "beta": 116.23}, "sites": [["K", "4i", 0.0092, 0, 0.2331], ["K", "4i", 0.3437, 0, 0.2502], ["W", "4i", 0.3233, 0, 0.7714], ["O", "4i", 0.1662, 0, 0.6156], ["O", "4i", 0.4091, 0, 0.6358], ["O", "8j", 0.1428, 0.2651, 0.0785]], "relaxed_in": "AM05", "starting_structure": "a measured one from the Crystallography Open Database", "before_relaxation": {"space_group": "C2/m", "cell": {"a": 12.39, "b": 6.105, "c": 7.56, "beta": 115.96}, "sites": [["K", "4i", 0.01, 0, 0.235], ["K", "4i", 0.346, 0, 0.259], ["W", "4i", 0.3245, 0, 0.7725], ["O", "4i", 0.164, 0, 0.623], ["O", "4i", 0.416, 0, 0.649], ["O", "8j", 0.141, 0.261, 0.074]]}}, "measured": ["Measured at an unlisted temperature: a = 12.390 Å, b = 6.105 Å, c = 7.560 Å and β = 115.96° (Koster et al., Acta Crystallographica B 25, 1704, 1969; COD 2107025). The relaxed volume is 2.9% larger. In the measured cell, the relaxed fractional coordinates put every atom within 0.10 Å of its measured place."], "notes_on_the_results": {"notes": ["Relaxed K₂WO₄: space group C2/m, 14 atoms in the primitive cell, 18.90 Å³ per atom, 4.09 g/cm³", "Neighbours: K1 has 8 O at 2.70 to 3.28 Å. K2 has 8 O at 2.68 to 3.29 Å. W has 4 O at 1.79 Å [WO₄ tetrahedron]. O1 has 1 W at 1.79 Å and 4 K (1 at 2.70, 1 at 2.89 and 2 at 3.29 Å). O2 has 1 W at 1.79 Å and 4 K (1 at 2.68, 1 at 2.81 and 2 at 3.28 Å). O3 has 1 W at 1.79 Å and 4 K at 2.79 to 2.97 Å. The shortest K–K distance is 3.46 Å and K–W 3.54 Å.", "Elemental O couldn't be calculated in AM05, so there is no formation energy.", "Magnetism: no moments survive from a start with parallel spins.", "Band gap (AM05): 4.68 eV, indirect, from the zone-boundary point k = (1, 0, −0.5) to Γ. The least direct gap is 4.85 eV, at Γ. Here k is in the reciprocal axes of the conventional cell."]}, "run_times": {"this_calculation": ["VASP, AM05 single point, 2 runs (14 atoms): 2.9 min (72 k-points) and 9.7 min (3×3×3 k-mesh, spin-polarised, light settings) on 16 vCPUs.", "The learned potential PET-OMat, finite-difference Hessian to precondition DFT's relaxation (14 atoms): 13 s on 4 vCPUs (Intel Xeon).", "VASP, AM05 relaxation (14 atoms, 3×3×3 k-mesh, 4 steps): 3.0 min on 16 vCPUs (Intel Xeon).", "VASP, AM05 single point with band energies (14 atoms, 36 k-points, bands at 99 k-points): 7.2 min on 16 vCPUs (Intel Xeon).", "Together these used 6.1 vCPU-hours."]}}